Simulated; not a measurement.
{"formula": "Sr5V3O12Br", "space_group": "P6_3/m", "property": "band gap", "method": {"name": "HSE06, without phonons or spin–orbit coupling, but for the values that name the coupling", "program": "dft"}, "notes": ["HSE06's band edges were sought on its k-mesh, at points where the ground state's bands lie at or near their edges, and where its own levels pointed to a narrower gap. So a place that symmetry doesn't fix is usually taken from those bands, and is only rough.", "Coordinates of k are in the reciprocal axes of the conventional cell."], "structure": {"cell": {"a": 10.353, "c": 7.271}, "sites": [["Sr", "4f", "1/3", "2/3", 0.0035], ["Sr", "6h", 0.2611, 0.005, 0.25], ["V", "6h", 0.4103, 0.3744, 0.25], ["O", "6h", 0.1531, 0.6598, 0.25], ["O", "6h", 0.532, 0.1343, 0.25], ["O", "12i", 0.0964, 0.3568, 0.5627], ["Br", "2b", 0, 0, 0]], "relaxed_in": "r²SCAN", "starting_structure": "a calculated one from the Materials Project"}, "values": {"band_gap_eV": 5.27, "gap_type": "indirect, but nearly direct", "valence_top_at": "Γ", "conduction_bottom_at": "near k = (0, 0, 0.33)", "least_direct_gap_eV": 5.28, "least_direct_gap_at": "Γ", "band_gap_with_spin_orbit_eV": 5.23}, "ground_state": {"method": "r²SCAN", "program": "dft", "energy_above_hull_meV_per_atom": 0, "band_gap_eV": 4.25, "magnetic_order": "none"}, "notes_on_the_results": {"notes": ["At their nearest, the two edges' k-points lie 0.29 Å⁻¹ apart.", "The gap with spin–orbit coupling is HSE06's, less the 0.04 eV that the coupling takes from the gap in r²SCAN on this structure."], "on_the_method": {"known_error": "In our tests on 35 oxides of early transition metals to which it gave over 4 eV, HSE06's gap was always wider than the measured one, mostly an edge of absorption, by 1.0 eV on average."}}, "run_times": {"this_property": ["HSE06 single point with band energies (42 atoms, 12 k-points, bands at 5 k-points): 73 s on 16 vCPUs (AMD EPYC).", "r²SCAN+SOC single point with band energies (42 atoms, 36 k-points, with a search for the band edges over many further k-points): 44 s on 16 vCPUs (AMD EPYC).", "Together these used 31 vCPU-minutes.", "Of these, the runs added for a study of the band edges with spin–orbit coupling (methods run: r²SCAN+SOC) used 12 vCPU-minutes.", "A calculation may also rest on runs that weren't added for it."]}}